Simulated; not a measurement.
{"material": "amorphous C₉₄Si₆ at 3.417 g/cm³", "family": "covalent amorphous films", "design": {"base": "C", "second": "Si", "second_percent": 6, "third": null, "third_percent": 0, "fourth": null, "fourth_percent": 0, "packing": 104}, "nominal_atomic_percent": {"C": 94.0, "Si": 6.0}, "method": "One cell of this glass, which learned potentials quenched from the melt and DFT then relaxed. One cell's values scatter about the glass's. Springs hindered gas molecules from forming while it was hot, and where there is Si they also hinder any O from bonding to C or H. The density is an input. So fast a quench leaves far more dangling bonds than a real film has, and the composition may really crystallise or unmix. VASP then calculated the cells in r²SCAN+rVV10 at one k-point, without spin. A cell counts as relaxed if no force is over 0.15 eV/Å. A learned potential proposes how the ions follow a strain or a field, and directions in which it slides are pinned. That can leave one cell's modulus a fifth too high. The moduli are Voigt's averages, an upper bound. Neighbours are counted within 0.4 Å of the sum of their covalent radii but not across four-membered rings, and their means are over the atoms other than hydrogen. The mean bond length averages each kind of bond's median, and leaves out bonds to hydrogen. The formation energy is from the elements' crystals and molecules, whose runs had their own cutoff and k-meshes, with no correction. The electrons' responses are plain r²SCAN's. The spectrum is of independent electrons on a finer mesh, with the empty bands raised by HSE06's shift. The index is at 633 nm, from ε∞ in a finite field, with that spectrum's dispersion. A defect's absorption can pull a cell's index below √ε∞.", "check_against_measurements": {"summary": "Against measurements on deposited films, at their measured densities, this method's mean error, and its root-mean-square error in a change, were: Young's modulus 15% high and 31% (9 cases, and 4 with no value); index 31% high and 76% (10 cases, and 7 with no value); dielectric constant κ 4% low and 23% (13 cases, and 1 with no value). Over amorphous materials of all sorts, they were 1% high and 2% for 50 bond lengths, and 1% high and 13% for 53 coordination numbers. The index did no better than predicting no change. No formation energy or thermal conductivity was compared.", "properties": {"Young's modulus": {"bar": "missed, with an error in a change of 31%, against a bar of 22% and 143% for predicting no change", "least_change_taken_as_resolved": "37%"}, "dielectric constant κ": {"bar": "missed, with an error in a change of 23%, against a bar of 15% and 40% for predicting no change", "least_change_taken_as_resolved": "27%"}, "mean bond length": {"bar": "missed, with an error in a change of 2.7% among films, against a bar of 2% and 22% for predicting no change", "least_change_taken_as_resolved": "4%"}, "mean coordination number": {"bar": "missed, with an error in a change of 13% (15% among films), against a bar of 10% and 69% for predicting no change", "least_change_taken_as_resolved": "17%"}}, "failed": {"refractive index": "an error in a change of 76%, against a bar of 3.5% and 18% for predicting no change"}}, "atoms_in_the_cell": {"C": 94, "Si": 6}, "density_g_per_cm3": 3.417, "youngs_modulus_gpa": 816.387, "mean_coordination": 3.96, "mean_bond_length_angstrom": 1.581, "formation_energy_ev_per_atom": 0.604, "pressure_gpa": 15.802, "bulk_modulus_gpa": 405.216, "shear_modulus_gpa": 350.616, "failures": [], "structure_from_the_learned_potential": {"cubic_cell_side_angstrom": 8.575, "positions_angstrom": {"C": [[3.508, 4.921, 1.852], [5.795, 2.702, 0.092], [5.826, 7.208, 6.178], [1.827, 8.084, 0.599], [8.034, 5.006, 3.239], [8.561, 8.499, 3.989], [0.846, 8.135, 1.748], [1.877, 4.521, 8.461], [1.312, 1.199, 1.841], [0.892, 3.751, 7.696], [4.639, 3.789, 0.02], [6.343, 4.803, 6.223], [0.967, 6.576, 7.51], [2.514, 4.034, 1.186], [1.154, 2.278, 7.832], [2.124, 1.511, 3.174], [1.812, 0.242, 6.775], [2.734, 7.978, 4.774], [5.654, 2.606, 1.676], [7.364, 7.797, 0.232], [4.635, 6.579, 3.731], [3.687, 1.762, 7.356], [0.294, 5.331, 5.41], [6.31, 0.422, 4.414], [3.406, 2.98, 0.706], [6.437, 0.124, 5.905], [1.267, 7.793, 3.106], [7.904, 0.195, 6.346], [5.498, 7.039, 1.587], [3.355, 0.372, 6.956], [7.303, 5.146, 7.348], [6.485, 1.705, 2.488], [0.213, 3.337, 1.653], [6.117, 8.326, 1.026], [4.966, 0.381, 0.232], [1.761, 4.055, 6.509], [7.133, 8.235, 3.424], [5.458, 4.207, 3.67], [8.224, 7.149, 1.36], [8.337, 1.556, 4.36], [8.359, 1.557, 5.911], [5.151, 1.585, 7.89], [6.849, 1.865, 3.927], [8.128, 4.495, 0.927], [1.35, 3.901, 2.381], [3.807, 6.779, 8.343], [7.949, 4.063, 8.119], [0.274, 2.025, 1.277], [2.042, 6.483, 6.493], [2.629, 1.994, 8.436], [3.606, 6.668, 4.669], [2.484, 0.84, 0.835], [2.563, 6.773, 0.665], [6.66, 0.433, 2.199], [4.14, 2.214, 1.801], [2.605, 5.512, 4.396], [3.479, 2.286, 3.16], [3.826, 8.519, 2.709], [1.835, 6.25, 3.141], [0.366, 5.777, 1.173], [7.316, 4.343, 2.122], [7.0, 3.657, 5.497], [8.262, 4.228, 4.631], [3.854, 0.787, 1.475], [7.296, 2.738, 7.997], [8.391, 1.683, 8.495], [5.898, 1.509, 6.474], [3.747, 2.758, 6.17], [2.145, 2.813, 5.762], [6.486, 6.101, 5.347], [0.093, 7.843, 5.362], [3.537, 6.257, 6.944], [3.013, 6.315, 2.031], [3.819, 8.469, 5.633], [8.386, 5.913, 6.744], [1.254, 1.679, 6.471], [5.776, 5.765, 4.021], [8.216, 0.179, 7.948], [1.023, 8.113, 7.895], [8.019, 6.513, 5.441], [1.635, 7.77, 5.719], [4.294, 7.146, 2.476], [6.032, 3.05, 4.571], [1.737, 5.321, 5.64], [2.461, 0.038, 3.466], [4.329, 7.083, 5.942], [5.873, 4.04, 2.168], [0.834, 5.301, 2.573], [4.844, 4.812, 1.098], [5.0, 2.243, 5.445], [5.086, 6.168, 0.468], [7.214, 2.442, 6.49], [1.459, 5.875, 0.133], [4.095, 8.163, 8.032]], "Si": [[1.097, 2.833, 4.058], [6.401, 6.586, 7.87], [6.976, 6.548, 2.742], [3.597, 4.109, 3.529], [4.552, 0.921, 4.215], [4.399, 4.455, 6.86]]}}, "structure_relaxed_by_dft": {"cubic_cell_side_angstrom": 8.575, "positions_angstrom": {"C": [[3.515, 4.933, 1.855], [5.811, 2.717, 0.087], [5.826, 7.242, 6.206], [1.802, 8.076, 0.602], [8.081, 4.813, 3.259], [8.562, 8.5, 3.992], [0.835, 8.122, 1.755], [1.91, 4.518, 8.457], [1.334, 1.166, 1.84], [0.9, 3.755, 7.698], [4.644, 3.789, 0.02], [6.345, 4.813, 6.228], [0.954, 6.568, 7.512], [2.538, 4.045, 1.184], [1.157, 2.27, 7.82], [2.136, 1.494, 3.168], [1.801, 0.24, 6.778], [2.735, 7.982, 4.777], [5.682, 2.621, 1.66], [7.366, 7.788, 0.233], [4.616, 6.548, 3.737], [3.683, 1.785, 7.358], [0.283, 5.33, 5.411], [6.307, 0.446, 4.414], [3.415, 2.984, 0.699], [6.433, 0.14, 5.911], [1.256, 7.784, 3.117], [7.895, 0.204, 6.353], [5.48, 7.049, 1.574], [3.325, 0.386, 6.981], [7.303, 5.136, 7.362], [6.533, 1.725, 2.47], [0.338, 3.303, 1.583], [6.123, 8.324, 1.012], [4.993, 0.395, 0.211], [1.766, 4.052, 6.495], [7.134, 8.245, 3.422], [5.432, 4.21, 3.662], [8.218, 7.135, 1.369], [8.345, 1.558, 4.365], [8.357, 1.559, 5.911], [5.154, 1.598, 7.873], [6.858, 1.866, 3.928], [8.14, 4.454, 0.972], [1.415, 3.882, 2.351], [3.791, 6.779, 8.366], [7.961, 4.061, 8.132], [0.299, 2.018, 1.272], [2.035, 6.48, 6.49], [2.617, 2.005, 8.435], [3.606, 6.696, 4.678], [2.47, 0.843, 0.83], [2.544, 6.775, 0.671], [6.675, 0.451, 2.181], [4.167, 2.209, 1.777], [2.609, 5.521, 4.388], [3.5, 2.255, 3.145], [3.822, 8.515, 2.711], [1.841, 6.246, 3.153], [0.375, 5.756, 1.19], [7.23, 4.514, 2.137], [6.993, 3.658, 5.499], [8.215, 4.235, 4.64], [3.858, 0.766, 1.44], [7.304, 2.736, 7.995], [8.398, 1.678, 8.481], [5.898, 1.534, 6.477], [3.735, 2.772, 6.162], [2.155, 2.806, 5.75], [6.472, 6.107, 5.365], [0.086, 7.85, 5.368], [3.532, 6.286, 6.947], [3.007, 6.318, 2.037], [3.824, 8.489, 5.651], [8.385, 5.904, 6.735], [1.252, 1.681, 6.458], [5.807, 5.786, 4.02], [8.206, 0.174, 7.944], [1.004, 8.106, 7.895], [8.007, 6.517, 5.444], [1.629, 7.766, 5.728], [4.272, 7.13, 2.476], [6.025, 3.058, 4.561], [1.742, 5.312, 5.63], [2.456, 0.029, 3.461], [4.333, 7.104, 5.966], [5.834, 4.078, 2.166], [0.844, 5.283, 2.587], [4.835, 4.814, 1.104], [4.991, 2.259, 5.447], [5.078, 6.166, 0.469], [7.21, 2.447, 6.491], [1.455, 5.867, 0.146], [4.047, 8.174, 8.077]], "Si": [[1.131, 2.767, 4.036], [6.41, 6.567, 7.88], [6.92, 6.578, 2.697], [3.573, 4.09, 3.531], [4.543, 0.933, 4.215], [4.375, 4.47, 6.882]]}}, "run_times": ["melt and quenches on learned NEPs in LAMMPS, and an anneal on PET-MAD-S 1.6, 6 runs (100 atoms): 3,885 to 5,784 s each on 4 vCPUs (AMD EPYC, Intel Xeon).", "r²SCAN+rVV10 relaxation in VASP, 6 runs (100 atoms): 292 to 702 s each on 16 vCPUs (AMD EPYC, Intel Xeon).", "r²SCAN response to a field in VASP, 4 runs (100 atoms): 321 to 1,053 s each on 16 vCPUs (AMD EPYC, Intel Xeon).", "r²SCAN+rVV10 force constants in VASP, 2 runs (100 atoms): 371 to 412 s each on 16 vCPUs (AMD EPYC).", "r²SCAN+rVV10 elastic constants in VASP, 5 runs (100 atoms): 299 to 477 s each on 16 vCPUs (AMD EPYC, Intel Xeon).", "HSE06 levels in VASP, 4 runs (100 atoms): 38 to 66 s each on 16 vCPUs (AMD EPYC, Intel Xeon).", "r²SCAN optical spectrum in VASP, 4 runs (100 atoms): 122 to 205 s each on 16 vCPUs (AMD EPYC, Intel Xeon).", "r²SCAN+rVV10 force constants in VASP, with no result, 2 runs: 285 to 321 s each on 16 vCPUs (AMD EPYC).", "r²SCAN+rVV10 elastic constants in VASP, with no result: 286 s on 16 vCPUs (AMD EPYC)."]}